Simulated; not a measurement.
{"formula": "C19H14N2", "space_group": "P-1", "property": "effective masses", "method": {"name": "r²SCAN+rVV10 without spin–orbit coupling or phonons, as the bare bands' conductivity masses, averaged over each edge's carriers at 300 K", "program": "The DFT code and BoltzTraP2 26.3.1"}, "notes": ["A carrier's mass is the harmonic mean over directions.", "The distance to the next band is the least at one k-point, among the states within 0.1 eV of the edge.", "Values are capped at 50 mₑ. A heavier mass is only rough, and the interpolation's noise can make it far too light.", "Coordinates of k are in the reciprocal axes of the conventional cell.", "The remaining notes are on the crystal's structure and ground state.", "In a crystal of molecules, the gap in r²SCAN+rVV10 was typically 35 to 45% narrower than by G₀W₀ in our tests."], "structure": {"cell": {"a": 7.908, "b": 9.691, "c": 9.774, "alpha": 63.08, "beta": 84.7, "gamma": 86.44}, "sites": [["C", "2i", 0.0127, 0.3007, 0.2187], ["C", "2i", 0.0595, 0.8099, 0.1694], ["C", "2i", 0.0612, 0.7458, 0.3295], ["C", "2i", 0.0778, 0.1576, 0.3212], ["C", "2i", 0.0832, 0.2034, 0.8953], ["C", "2i", 0.082, 0.329, 0.5763], ["C", "2i", 0.1133, 0.4303, 0.1591], ["C", "2i", 0.2095, 0.7531, 0.3976], ["C", "2i", 0.2239, 0.3415, 0.6424], ["C", "2i", 0.2262, 0.2801, 0.8024], ["C", "2i", 0.2418, 0.1467, 0.3668], ["C", "2i", 0.2795, 0.4202, 0.2016], ["C", "2i", 0.3414, 0.2771, 0.3087], ["C", "2i", 0.3584, 0.93, 0.7868], ["C", "2i", 0.3774, 0.2951, 0.8715], ["C", "2i", 0.3849, 0.5597, 0.1316], ["C", "2i", 0.4247, 0.8045, 0.931], ["C", "2i", 0.4304, 0.1765, 0.0089], ["C", "2i", 0.4727, 0.429, 0.8], ["H", "2i", 0.0008, 0.0554, 0.3657], ["H", "2i", 0.0645, 0.5416, 0.0787], ["H", "2i", 0.0818, 0.1585, 1.0191], ["H", "2i", 0.0805, 0.3763, 0.4527], ["H", "2i", 0.1153, 0.6887, 0.8173], ["H", "2i", 0.1711, 0.8662, 0.0972], ["H", "2i", 0.2359, 0.9753, 0.813], ["H", "2i", 0.2934, 0.0357, 0.4462], ["H", "2i", 0.3359, 0.3963, 0.5693], ["H", "2i", 0.3357, 0.8832, 0.7076], ["H", "2i", 0.3618, 0.0694, 0.0685], ["H", "2i", 0.4452, 0.0261, 0.7291], ["H", "2i", 0.4347, 0.5237, 0.6936], ["H", "2i", 0.4683, 0.2661, 0.3459], ["N", "2i", 0.3308, 0.7569, 0.4537], ["N", "2i", 0.3355, 0.6749, -0.0006]], "relaxed_in": "r²SCAN+rVV10", "starting_structure": "a measured one from the Crystallography Open Database"}, "values": {"electron_mass_mₑ": 3.2, "electron_masses_by_direction_mₑ": {"at 8° from a": 1.6, "at 20° from the normal to the ab plane": 4.2, "at 17° from [011]": 18}, "electron_density_of_states_mass_mₑ": 4.6, "effective_density_of_conduction_states_at_300_K_per_cm3": 2.5e+20, "conduction_bottom_at": "zone-boundary point k = (0, 0.5, 0)", "distance_to_the_next_conduction_band_eV": 0.04, "hole_mass_mₑ": 4.9, "hole_masses_by_direction_mₑ": {"at 5° from b": 1.9, "at 15° from [10−1]": 13, "at 21° from [1−11]": "over 50"}, "hole_density_of_states_mass_mₑ": 6.7, "effective_density_of_valence_states_at_300_K_per_cm3": 4.3e+20, "valence_top_at": "zone-boundary point k = (0.5, 0, 0.5)", "distance_to_the_next_valence_band_eV": 0.13}, "ground_state": {"method": "r²SCAN+rVV10", "program": "dft", "energy_above_hull_meV_per_atom": 187, "magnetic_order": "none"}, "notes_on_the_results": {"notes": ["Holes, whose edge lies at the zone-boundary point k = (0.5, 0, 0.5): 1.87 mₑ at 5° from b, 13.1 at 15° from [10−1] and 160 at 21° from [1−11], with a harmonic mean of 4.85. Their density-of-states mass, with all bands and valleys, is 6.67 mₑ. At the edge's own wavevector, the next band lies 0.31 eV lower. Among the states within 0.1 eV of the edge, that vertical distance falls to about 0.13 eV.", "The remaining notes are on the crystal's structure and ground state.", "Its volume ends 5% smaller than in the measured structure from which it began. The calculation leaves out thermal and zero-point expansion."], "on_the_method": {"known_error": "We have no test on crystals of molecules or on bands as narrow as its electrons' and holes', whose masses depend strongly on the functional, and whose real carriers often hop as small polarons."}}, "run_times": {"this_property": ["r²SCAN+rVV10 single point with band energies, 6 runs (70 atoms, 18 k-points): from 12 s (bands at 42 k-points) to 98 s (bands at 320 k-points) on 16 vCPUs, summing to 6.1 min.", "BoltzTraP2, band interpolation and Boltzmann transport (70 atoms, 6 bands, 389 irreducible k-points): 4 s on 4 vCPUs (AMD EPYC).", "Together these used 98 vCPU-minutes."]}}